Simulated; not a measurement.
{"formula": "BaSr2Sb2", "space_group": "P-3m1", "property": "lattice thermal conductivity", "of": {"temperature_K": 600}, "method": {"name": "the phonons' Boltzmann equation with three-phonon, four-phonon and isotope scattering, and wave-like tunnelling between branches, on forces from r²SCAN+rVV10", "program": "The DFT code, phono3py 4.13 and FourPhonon 1.3, with our own scripts for the force constants", "known_error": "In our test of r²SCAN near 300 K on 7 crystals with such strongly damped phonons, it was typically a factor of 1.4 from the measured value, and mostly too low."}, "notes": ["The crystal is taken as perfectly ordered, and any mixing of its elements on one kind of site, as in a solid solution, would usually lower the conductivity, and greatly if their masses differ widely.", "The conductivity is a mean over directions, for the perfect lattice as it is at 0 K, whether or not that survives to this temperature.", "The force constants were fitted to the forces in 114 randomly displaced supercells, with Born charges found by perturbation theory with r²SCAN.", "The strongest bonds set the cubic forces' share, which says little of a loosely held atom.", "The carriers' medians are weighted by the heat that each mode carries, and that of the free path needn't be the product of the other two. These medians follow whichever modes still carry the heat, so more scattering can raise them.", "Branches are counted from the lowest at each wavevector.", "The phonons' mesh has 2,475 wavevectors, and a listed mode's share of the heat is that of all its equivalent wavevectors together. The modes nearest Γ also stand for the longer waves that the mesh misses, so their shares, and those of the lowest frequencies, depend on the mesh.", "Tunnelling between branches is in the conductivity, and is left out of the shares of the heat and of the medians.", "Wavevectors q are in the reciprocal axes of the conventional cell.", "The values leave out spin–orbit coupling.", "The remaining notes are on the crystal's structure and ground state.", "The gap in r²SCAN+rVV10 is typically 20 to 30% too narrow, by our tests."], "caution": "Some of these results are doubtful; see the notes after them.", "values": {"conductivity_W_per_m_K": 0.93, "conductivity_by_axis_W_per_m_K": {"a": 0.87, "b": 0.87, "c": 1.1}, "isotopically_pure_conductivity_W_per_m_K": 0.93, "conductivity_in_100_nm_grains_W_per_m_K": 0.77, "conductivity_by_axis_within_one_100_nm_grain_W_per_m_K": {"a": 0.72, "b": 0.72, "c": 0.87}, "frequency_below_which_heat_is_carried_in_100_nm_grains_cm-1": {"50%": 40, "90%": 80}, "percent_of_heat_by_the_lowest_three_branches_in_100_nm_grains": 73, "lattice_thermal_diffusivity_mm2_per_s": 0.95, "isochoric_heat_capacity_MJ_per_m3_K": 0.98, "heat_carriers": {"median_free_path_nm": 11, "median_speed_km_per_s": 2.0, "median_lifetime_ps": 4.8, "percent_of_heat_capacity_that_carries_half_the_heat": 1.8}, "frequency_below_which_heat_is_carried_cm-1": {"50%": 35, "90%": 75}, "percent_of_heat_by_frequency_cm-1": {"0 to 10": 7, "10 to 20": 18, "20 to 30": 16, "30 to 40": 16, "40 to 50": 14, "50 to 60": 10, "60 to 70": 6, "70 to 80": 4, "80 to 90": 2, "90 to 100": 2, "over 100": 4}, "percent_of_heat_by_branch": {"1": 23, "2": 30, "3": 24, "4": 5, "5": 5, "6": 2, "7 to 15": 10}, "modes_that_carry_the_most_heat": [{"branch": 2, "at": "q = (1/15, 0, 1/11)", "equivalent_wavevectors": 6, "frequency_cm-1": 12, "speed_km_per_s": 2.1, "lifetime_ps": 89, "percent_of_heat": 3.6}, {"branch": 3, "at": "q = (1/15, 0, 0)", "equivalent_wavevectors": 6, "frequency_cm-1": 16, "speed_km_per_s": 3.4, "lifetime_ps": 20, "percent_of_heat": 2.7}, {"branch": 3, "at": "q = (0, 1/15, 1/11)", "equivalent_wavevectors": 6, "frequency_cm-1": 22, "speed_km_per_s": 3.6, "lifetime_ps": 22, "percent_of_heat": 2.5}, {"branch": 2, "at": "q = (1/15, 0, 0)", "equivalent_wavevectors": 6, "frequency_cm-1": 11, "speed_km_per_s": 2.3, "lifetime_ps": 35, "percent_of_heat": 2.0}, {"branch": 1, "at": "q = (1/15, 0, 0)", "equivalent_wavevectors": 6, "frequency_cm-1": 9, "speed_km_per_s": 1.8, "lifetime_ps": 39, "percent_of_heat": 1.4}, {"branch": 1, "at": "q = (1/15, 0, 1/11)", "equivalent_wavevectors": 6, "frequency_cm-1": 8, "speed_km_per_s": 2.1, "lifetime_ps": 35, "percent_of_heat": 1.4}, {"branch": 2, "at": "q = (1/15, 0, 2/11)", "equivalent_wavevectors": 6, "frequency_cm-1": 19, "speed_km_per_s": 2.1, "lifetime_ps": 38, "percent_of_heat": 1.3}, {"branch": 3, "at": "q = (0, 0, 1/11)", "equivalent_wavevectors": 2, "frequency_cm-1": 9, "speed_km_per_s": 2.3, "lifetime_ps": 67, "percent_of_heat": 1.1}], "heat_capacity_weighted_anharmonic_linewidth_percent_of_frequency": 4.9, "cubic_forces_at_classical_thermal_displacements_percent_of_harmonic": 28, "four_phonon_percent_of_heat_carrying_phonons_scattering": 12, "tunnelling_percent_of_conductivity": 12}, "structure": {"cell": {"a": 5.442, "c": 8.193}, "sites": [["Ba", "1a", 0, 0, 0], ["Sr", "2d", "1/3", "2/3", 0.3484], ["Sb", "2d", "1/3", "2/3", 0.765]], "relaxed_in": "r²SCAN+rVV10", "starting_structure": "a calculated one, made by putting other elements into a structure from the Materials Project or the Crystallography Open Database and relaxing it with the learned potential PET-OMat"}, "ground_state": {"method": "r²SCAN+rVV10", "program": "dft", "energy_above_hull_meV_per_atom": 7, "magnetic_order": "none"}, "notes_on_the_results": {"notes": ["The conductivity would be 14% higher without four-phonon scattering, and 1% lower in the relaxation-time approximation.", "Our own correction for the longest sound waves, which phono3py's mesh samples poorly, gives 7% of the conductivity.", "The grains' walls are taken to scatter every phonon. The conductivity in grains includes 0.11 W/(m K) of tunnelling, which was calculated again with the walls' scattering added to the modes' widths. The values by axis within one grain include tunnelling.", "Tunnelling isn't calculated again for the mean values without four-phonon scattering and with one isotope of each element, but is held at 0.11 W/(m K).", "By the fitted force constants, the lowest optical mode at Γ is 66 cm⁻¹, moving the atoms mostly perpendicular to c, with 65% of its kinetic energy on Sb and 35% on Sr; and the lowest mode of the waves that double the cell, at L, is 31 cm⁻¹, with 43% of its kinetic energy on Sb, 36% on Sr and 21% on Ba. Under 40 cm⁻¹ the fit can be off by tens of cm⁻¹, and can hide a weak instability. A mode can be low because its atoms are heavy, so these shares needn't show which atom is held most loosely.", "At 600 K its phonons are strongly damped. Heat then also shifts their frequencies, which is left out, and can change the value by a third or more.", "A separate calculation of its harmonic spectrum, by frozen waves, found no imaginary mode at its own wavevectors."]}, "run_times": {"this_property": ["Drawing of randomly displaced supercells: 1 s on 4 vCPUs (AMD EPYC).", "r²SCAN+rVV10 single point, 64 runs: from 8 s (25 atoms, 2×2×2 k-mesh) to 21 s (30 atoms, 18 k-points) on 16 vCPUs (AMD EPYC), summing to 13 min.", "r²SCAN+rVV10 single point, 54 runs: from 15 s (20 atoms, 6 k-points) to 28 s (25 atoms, 6 k-points) on 4 vCPUs (AMD EPYC), summing to 19 min.", "r²SCAN DFPT permittivity and Born charges with their ground state (5 atoms, 100 k-points, further k-points of its own for the field's response): 32 s on 4 vCPUs (AMD EPYC).", "phono3py and FourPhonon, phonon Boltzmann transport with three-phonon scattering and randomly sampled four-phonon processes, after a fit of force constants to given forces (5 atoms, 2,475 three-phonon q-points): 3.4 min on 16 vCPUs (AMD EPYC).", "Together these used 5.7 vCPU-hours."]}}